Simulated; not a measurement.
{"formula": "RbFeMo2O8", "space_group": "P-3m1", "property": "altermagnetism and spin splitting", "method": {"name": "r²SCAN+U (U = 2.5 eV on Fe and 2.7 eV on Mo)", "program": "dft", "known_error": "Its classing of a given order agreed with a second analysis for all 137 antiferromagnets in our tests, so it is as sure as the calculated order and structure."}, "notes": ["These values belong to the calculated collinear order, which may well not be the real one, and another order would have others.", "The remaining notes are on the crystal's structure and ground state.", "In our tests on oxides, the gap in r²SCAN with a U missed measured ones by 0.5 eV on average, and was about as often too wide as too narrow.", "r²SCAN+U can choose the wrong magnetic order, or give one to a crystal that really has none."], "caution": "The crystal's structure or ground state is in some doubt; see the notes after the results.", "structure": {"cell": {"a": 5.708, "c": 7.472}, "sites": [["Rb", "1a", 0, 0, 0], ["Fe", "1b", 0, 0, 0.5], ["Mo", "2d", "1/3", "2/3", 0.2673], ["O", "2d", "1/3", "2/3", 0.0368], ["O", "6i", 0.1623, 0.8377, 0.3413]], "relaxed_in": "r²SCAN+U (U = 2.5 eV on Fe and 2.7 eV on Mo)", "starting_structure": "a calculated one from the Materials Project"}, "values": {"is_altermagnet": false, "largest_spin_moment_within_a_sphere_μB": 4.05}, "measured": ["Measured on RbFe(MoO4)2 (P-3): ordered moment 3.9 μB (for Fe).", "Measured on RbFe(MoO4)2 (P-3): ordered moment 3.9 μB (for Fe, 2 K, neutron diffraction)."], "ground_state": {"method": "r²SCAN+U", "program": "dft", "energy_above_hull_meV_per_atom": 0, "magnetic_order": "antiferromagnetic", "kind_of_order_is_decided_in_this_method": false}, "notes_on_the_results": {"notes": ["In the calculated order, spins are opposed in 2/3 of the Fe–Fe pairs at 5.71 Å and in all at 7.47 Å. The real crystal's pattern can be another.", "It isn't an altermagnet, since a translation takes one spin's atoms to the other's, which makes the two spins' bands the same at every k-point. None of the orders that were searched is one.", "The remaining notes are on the crystal's structure and ground state.", "The magnetic order is undecided, since the lowest states are too close to rank with confidence.", "The gap depends on the order: in r²SCAN+U and on the same k-points, another state, with a net moment of 5.0 μB per formula unit, has a gap that is 0.22 eV narrower."]}}